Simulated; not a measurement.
{"formula": "Cu2ZnSiSe4", "space_group": "Pmn2_1", "property": "lattice thermal conductivity", "of": {"temperature_K": 600}, "method": {"name": "the phonons' Boltzmann equation with three-phonon, four-phonon and isotope scattering, and wave-like tunnelling between branches, on forces from r²SCAN", "program": "The DFT code, phono3py 4.13 and FourPhonon 1.3, with our own scripts for the force constants", "known_error": "In our test of r²SCAN near 300 K on 7 crystals with such strongly damped phonons, it was typically a factor of 1.4 from the measured value, and mostly too low."}, "notes": ["The crystal is taken as perfectly ordered, and any mixing of its elements on one kind of site, as in a solid solution, would usually lower the conductivity, and greatly if their masses differ widely.", "The conductivity is a mean over directions, for the perfect lattice as it is at 0 K, whether or not that survives to this temperature.", "The force constants were fitted to the forces in 86 randomly displaced supercells, with Born charges found by perturbation theory with r²SCAN.", "The strongest bonds set the cubic forces' share, which says little of a loosely held atom.", "The carriers' medians are weighted by the heat that each mode carries, and that of the free path needn't be the product of the other two. These medians follow whichever modes still carry the heat, so more scattering can raise them.", "Branches are counted from the lowest at each wavevector.", "The phonons' mesh has 441 wavevectors, and a listed mode's share of the heat is that of all its equivalent wavevectors together. The modes nearest Γ also stand for the longer waves that the mesh misses, so their shares, and those of the lowest frequencies, depend on the mesh. The four-phonon rates are sampled at random, so the lifetime and share of a mode that is scattered mostly that way can be far off.", "Tunnelling between branches is in the conductivity, and is left out of the shares of the heat and of the medians.", "The grains' walls are taken to scatter every phonon. The values by axis within one grain have the bulk crystal's tunnelling.", "An element's sites are numbered in the order in which the structure lists them.", "Wavevectors q are in the reciprocal axes of the conventional cell.", "The remaining notes are on the crystal's structure and ground state.", "r²SCAN puts Cu's and Ag's filled d levels too high, so such a compound's gap is typically 0.6 to 1.1 eV too narrow, and can close."], "caution": "Some of these results are doubtful; see the notes after them.", "structure": {"cell": {"a": 7.738, "b": 6.772, "c": 6.452}, "sites": [["Cu", "4b", 0.2478, 0.1732, 0], ["Zn", "2a", 0, 0.3484, 0.4898], ["Si", "2a", 0, 0.6687, 0.9899], ["Se", "2a", 0, 0.3493, 0.8726], ["Se", "2a", 0, 0.6813, 0.3471], ["Se", "4b", 0.2399, 0.8369, 0.8703]], "relaxed_in": "r²SCAN", "starting_structure": "a calculated one from the Materials Project"}, "values": {"conductivity_W_per_m_K": 2.3, "conductivity_by_axis_W_per_m_K": {"a": 2.3, "b": 2.0, "c": 2.5}, "isotopically_pure_conductivity_W_per_m_K": 2.3, "conductivity_in_100_nm_grains_W_per_m_K": 1.3, "conductivity_by_axis_within_one_100_nm_grain_W_per_m_K": {"a": 1.4, "b": 1.1, "c": 1.4}, "frequency_below_which_heat_is_carried_in_100_nm_grains_cm-1": {"50%": 39, "90%": 83}, "percent_of_heat_by_the_lowest_three_branches_in_100_nm_grains": 78, "lattice_thermal_diffusivity_mm2_per_s": 1.2, "isochoric_heat_capacity_MJ_per_m3_K": 1.92, "heat_carriers": {"median_free_path_nm": 73, "median_speed_km_per_s": 2.2, "median_lifetime_ps": 24, "percent_of_heat_capacity_that_carries_half_the_heat": 0.27}, "frequency_below_which_heat_is_carried_cm-1": {"50%": 31, "90%": 61}, "percent_of_heat_by_frequency_cm-1": {"0 to 20": 22, "20 to 30": 26, "30 to 40": 20, "40 to 50": 15, "50 to 60": 6, "60 to 70": 3, "70 to 80": 2, "80 to 90": 2, "over 90": 5}, "percent_of_heat_by_branch": {"1": 33, "2": 32, "3": 23, "4": 1, "5": 1, "6": 0, "7 to 48": 9}, "modes_that_carry_the_most_heat": [{"branch": 3, "at": "q = (0, 0, 1/9)", "equivalent_wavevectors": 2, "frequency_cm-1": 30, "speed_km_per_s": 5.1, "lifetime_ps": 36, "percent_of_heat": 4.1}, {"branch": 2, "at": "q = (0, 0, 1/9)", "equivalent_wavevectors": 2, "frequency_cm-1": 12, "speed_km_per_s": 2.1, "lifetime_ps": 200, "percent_of_heat": 3.9}, {"branch": 1, "at": "q = (1/7, 0, 0)", "equivalent_wavevectors": 2, "frequency_cm-1": 14, "speed_km_per_s": 2.2, "lifetime_ps": 150, "percent_of_heat": 3.6}, {"branch": 3, "at": "q = (1/7, 0, 1/9)", "equivalent_wavevectors": 4, "frequency_cm-1": 38, "speed_km_per_s": 4.3, "lifetime_ps": 23, "percent_of_heat": 3.5}, {"branch": 2, "at": "q = (1/7, 0, 0)", "equivalent_wavevectors": 2, "frequency_cm-1": 14, "speed_km_per_s": 2.3, "lifetime_ps": 120, "percent_of_heat": 3.2}, {"branch": 1, "at": "q = (0, 0, 1/9)", "equivalent_wavevectors": 2, "frequency_cm-1": 12, "speed_km_per_s": 2.1, "lifetime_ps": 170, "percent_of_heat": 3.2}, {"branch": 1, "at": "q = (0, 1/7, 0)", "equivalent_wavevectors": 2, "frequency_cm-1": 16, "speed_km_per_s": 2.2, "lifetime_ps": 110, "percent_of_heat": 3.0}, {"branch": 3, "at": "q = (0, 1/7, 1/9)", "equivalent_wavevectors": 4, "frequency_cm-1": 41, "speed_km_per_s": 4.3, "lifetime_ps": 18, "percent_of_heat": 3.0}], "heat_capacity_weighted_anharmonic_linewidth_percent_of_frequency": 5.3, "that_linewidth_without_four_phonon_scattering_percent": 3.4, "cubic_forces_at_classical_thermal_displacements_percent_of_harmonic": 30, "four_phonon_percent_of_heat_carrying_phonons_scattering": 22, "tunnelling_percent_of_conductivity": 8}, "ground_state": {"method": "r²SCAN", "program": "dft", "energy_above_hull_meV_per_atom": 4, "magnetic_order": "none"}, "notes_on_the_results": {"notes": ["The conductivity would be 27% higher without four-phonon scattering, and unchanged in the relaxation-time approximation.", "Our own correction for the longest sound waves, which phono3py's mesh samples poorly, gives 19% of the conductivity.", "Tunnelling isn't calculated again for the mean values without four-phonon scattering, with one isotope of each element and in grains, but is held at 0.19 W/(m K).", "By the fitted force constants, the lowest optical mode at Γ is 48 cm⁻¹, moving the atoms mostly along a, with 54% of its kinetic energy on Cu and 46% on Se (23% on Se1 and 21% on Se2); and the lowest mode of the waves that double the cell, at q = (0, 1/2, 0), is 41 cm⁻¹, moving the atoms mostly along a, with 54% of its kinetic energy on Se (26% on Se3 and 14% on Se1), 26% on Cu and 15% on Zn.", "At 600 K its phonons are strongly damped. Heat then also shifts their frequencies, which is left out, and can change the value by a third or more.", "A separate calculation of its harmonic spectrum, by frozen waves, found no imaginary mode at its own wavevectors."]}, "run_times": {"this_property": ["Drawing of randomly displaced supercells: 2 s on 4 vCPUs (AMD EPYC).", "r²SCAN single point, 68 runs: from 11 s (64 atoms, 4 k-points) to 86 s (80 atoms, 12 k-points) on 16 vCPUs, summing to 30 min.", "r²SCAN single point, 8 runs (80 atoms): from 3 s (2×2×2 k-mesh) to 4 s (9 k-points) on one H100 GPU, summing to 28 s.", "r²SCAN single point, 14 runs: from 30 s (64 atoms, 4 k-points) to 3.4 min (48 atoms, 12 k-points) on 4 vCPUs, summing to 16 min.", "r²SCAN DFPT permittivity and Born charges with their ground state (16 atoms, 72 k-points, further k-points of its own for the field's response): 8 s on one H100 GPU.", "phono3py and FourPhonon, phonon Boltzmann transport with three-phonon scattering and randomly sampled four-phonon processes, after a fit of force constants to given forces (16 atoms, 441 three-phonon q-points): 3.3 min on 16 vCPUs (Intel Xeon).", "Together these used 9.8 vCPU-hours and 36 s of an H100."]}}